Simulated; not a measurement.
{"formula": "La2RhAu", "space_group": "Amm2", "property": "electric field gradients and quadrupole couplings", "method": {"name": "r²SCAN", "program": "dft", "known_error": "These runs use's own PAW data, which differ from the ground state's."}, "notes": ["The gradients are for atoms at rest. Vzz is the tensor's principal value of largest size. A coupling is the size of eQVzz/h, for the isotope's tabulated quadrupole moment Q (Stone, IAEA, INDC(NDS)-0833, 2021). A site's number counts its element's sites in the structure's order.", "Spin–orbit coupling is left out, which can move the gradients at and beside Au. In our tests it moved some heavy elements' by next to nothing, and Bi's in Bi₂Se₃ by over half."], "caution": "Some of these results are doubtful; see the notes after them.", "structure": {"cell": {"a": 4.601, "b": 4.133, "c": 10.831}, "sites": [["La", "2a", 0, 0, 0], ["La", "2b", 0.5, 0, 0.2857], ["Rh", "2a", 0, 0, 0.7584], ["Au", "2b", 0.5, 0, 0.5718]], "relaxed_in": "r²SCAN", "starting_structure": "a calculated one from the Alexandria database"}, "values": {"sites": {"La1": {"Vzz_1e21_V_per_m2": 13.0, "asymmetry": 0.32, "isotope": "139La", "quadrupole_coupling_size_MHz": 64.5, "highest_NQR_line_MHz": 13.7}, "La2": {"Vzz_1e21_V_per_m2": -2.45, "asymmetry": 0.14, "isotope": "139La", "quadrupole_coupling_size_MHz": 12.2, "highest_NQR_line_MHz": 2.61}, "Rh": {"Vzz_1e21_V_per_m2": -7.76, "asymmetry": 0.88}, "Au": {"Vzz_1e21_V_per_m2": -12.8, "asymmetry": 0.8, "Vzz_axis": "along a", "isotope": "197Au", "quadrupole_coupling_size_MHz": 169, "highest_NQR_line_MHz": 93.3}}}, "ground_state": {"method": "r²SCAN", "program": "dft", "energy_above_hull_meV_per_atom": 15, "magnetic_order": "none"}, "notes_on_the_results": {"notes": ["By Löwdin's projections in the DFT code, Au's d orbitals hold 9.55 electrons, and dxy + dx²−y² − (dxz + dyz)/2 − dz² is −0.01, with z along the axis of Vzz. These counts move charge from anions to cations, so they compare only between sites with like neighbours, and to about 0.03 electron. A positive imbalance makes Vzz more positive, but uneven p orbitals, which aren't counted, often outweigh it.", "The gradient at Au is less sure than the known error says. Those of linear gold(I) were 11 to 38% too small, and those of square-planar gold(III) up to 1.9 mm/s off, most of all where the measured one is near zero.", "At La1, La2 and Rh, a coarser mesh of k-points may change the gradient by up to a quarter, or by 0.04 × 10²¹ V/m² where it is small.", "Where the asymmetry is near 1, Vzz's sign and axis say little.", "The remaining notes are on the crystal's structure and ground state.", "Another structure of this formula, one from Alexandria in space group P2_1/m, lies 10 meV per atom below the crystal."]}, "run_times": {"this_property": ["r²SCAN single point with electric field gradients (4 atoms, 10,240 k-points): 1.9 min on 16 vCPUs (Intel Xeon).", "r²SCAN single point with electric field gradients on a coarser k-mesh as a check (4 atoms, 3,900 k-points): 77 s on 4 vCPUs (Intel Xeon).", "r²SCAN single point (4 atoms, 2,112 k-points): 55 s on 4 vCPUs (AMD EPYC).", "Together these used 40 vCPU-minutes."]}}